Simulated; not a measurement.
{"formula": "BAs", "space_group": "F-43m", "property": "the elastic constants, and the bulk, shear and Young's moduli, in HSE06+D3", "method": {"name": "small strains in HSE06, starting from the crystal as relaxed in HSE06+D3", "program": "dft", "run_in": "HSE06+D3", "as_run": ["The DFT code strained the relaxed crystal in HSE06+D3. Its stresses are corrected for a coarse k-mesh by runs of r²SCAN+rVV10."], "in_general": "The crystal is relaxed in HSE06, with D3 dispersion if its ground state is in HSE06+D3 or has layers, chains or molecules, and strained slightly along each independent direction, in its magnetic order. Each cell's atoms are relaxed on a coarse k-mesh, and r²SCAN's change of stress on a fine one corrects for that, except in magnetic, correlated or nearly gapless insulators. The moduli are Hill's means at 0 K. The DFT code relaxes the crystal and each strained cell's atoms, and gives the stresses. Our own scripts combine them and fit the constants."}, "notes": ["The DFT code strained the relaxed crystal in HSE06+D3. Its stresses are corrected for a coarse k-mesh by runs of r²SCAN+rVV10."], "values": {"bulk_modulus_in_HSE06+D3_in_GPa": 154, "shear_modulus_in_HSE06+D3_in_GPa": 146, "Young's_modulus_in_HSE06+D3_in_GPa": 332}, "structure": {"cell": {"a": 4.724}, "sites": [["B", "4a", 0, 0, 0], ["As", "4c", 0.25, 0.25, 0.25]], "relaxed_in": "HSE06+D3", "starting_structure": "a measured one from the Crystallography Open Database"}, "notes_on_the_results": {"notes": ["Elastic constants in GPa (atoms relaxed under strains of about 1%): C₁₁ = 308, C₁₂ = 76.9, C₄₄ = 170.", "A polycrystal, by Hill's mean: bulk modulus 154 GPa, shear modulus 146 GPa, Young's modulus 332 GPa, Poisson's ratio 0.14.", "Held at the hybrid's lattice and not its own, and with its atoms relaxed, r²SCAN+rVV10 gives a bulk modulus of 163 GPa and a shear modulus of 144 GPa."]}, "run_times": {"this_calculation": ["r²SCAN+rVV10 relaxation in a fixed cell for the elastic constants, 3 runs (2 atoms, 9×9×9 k-mesh): from 6 s (1 step) to 23 s (3 steps) on 4 vCPUs (Intel Xeon), summing to 52 s.", "HSE06+D3 relaxation in a fixed cell for the elastic constants, 2 runs (2 atoms, 6×6×6 k-mesh, 1 step): 10 to 37 s each on 16 vCPUs (Intel Xeon).", "r²SCAN+rVV10 single point for the elastic constants, 4 runs (2 atoms): from 2 s (6×6×6 k-mesh) to 3 s (9×9×9 k-mesh) on 4 vCPUs (Intel Xeon), summing to 10 s.", "Together these used 17 vCPU-minutes."]}}